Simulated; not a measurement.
{"formula": "BeO", "crystal": "BeO", "space_group": "P6_3mc", "property": "how much a point defect lowers the lattice thermal conductivity", "of": {"defect": "Li between the atoms", "charge": 1, "unpaired_electrons": 0, "masses_amu": {"Li": 6.9}, "1e20_per_cm3_as_percent_of_the_atoms": 0.069}, "series": ["Defects between the atoms in BeO, at a charge of +1, as scatterers of heat", "Li between the atoms in BeO, at each charge, as a scatterer of heat", "Li between the atoms in different crystals, at a charge of +1, as a scatterer of heat"], "method": {"programs": "VASP 6.6.1 for the forces, phono3py 4.13 for three-phonon scattering and the Boltzmann equation, FourPhonon 1.3 for four-phonon scattering, and our own scripts for the sum over the three lowest branches, isotope scattering (by Tamura's formula), relaxations, force constants and T-matrix", "steps": ["The defect's spin and starting structure were taken from a separate search of ours in VASP, among several structures.", "It was relaxed in r²SCAN in supercells of 72 and 192 sites, and from r²SCAN's structure in HSE06 and in PBEsol in 72, each at that method's own lattice constants, in a uniform background charge. Since one k-point can distort a defect in the small supercell, r²SCAN relaxed it there with 3 symmetric ones, and the force that one alone then leaves was taken out of the other two methods' relaxations. Its distances and stretching constants are given for the large supercell in r²SCAN, and for the small one in the other two.", "In each of those, force constants were calculated for the guest and its first neighbours, and for any far-moved or spin-bearing atoms and their neighbours, by moves of ±0.02 Å, with symmetry used for equivalent atoms. HSE06 and PBEsol take the change from the small supercell to the large one from r²SCAN. Further out, to about 7 Å, the change in the force constants comes from the defect's strain and the pure crystal's third-order constants.", "Each phonon's rate of scattering is the T-matrix's, which holds to all orders for one defect in an endless crystal (after Mingo and others, 2010). It's averaged over the defect's orientations, multiplied by the concentration, and added to the phonon's other rates. A rate that is given for a frequency is a weighted mean over the phonons within about 12% of it, each scaled to it as the fourth power (or within about 20% and as the square, for the pure crystal's). So near a sharp resonance it can be far from the rate at that very frequency. Mass and bonds interfere, so their separate parts don't add up to the whole. A resonance here is a frequency at which one scattering channel's phase shift rises through an odd multiple of π/2, where that channel scatters as strongly as it can. It may be sharp or very broad, and is counted only if the shift goes on by at least 0.1π before it falls back. The shifts are found with the crystal's spectrum smoothed over about 0.2% of its highest frequency, so a resonance that needs a sharper feature of that spectrum, such as a flat band's edge, isn't counted. In 200 tests on coarser grids of frequencies and wavevectors, 96% gave the same result within 3%. In the others the lowest resonance moved by up to 60%, or was found on only one grid.", "The pure crystal was relaxed in each method, at 0 K and with no thermal expansion. HSE06's was relaxed in r²SCAN with the hybrid's change in the forces and stress added, as found in a supercell of 72 atoms.", "Its harmonic force constants come from moving each atom by ±0.02 Å, in r²SCAN in a supercell of 192 atoms. HSE06's and PBEsol's are those, plus the method's own difference from r²SCAN in 72 atoms. Each supercell has one k-point, away from Γ, and a cutoff of 420 eV. The dipoles' long-range part has VASP's Born charges in PBEsol, and the electronic permittivity in r²SCAN from our DFT code. It's multiplied by 0.97 in HSE06 and 0.87 in PBEsol, as fitted to their distant force constants.", "Its third- and fourth-order constants were fitted to the forces in small, randomly shaken supercells, in r²SCAN and in PBEsol. HSE06 has no fit of its own. It takes r²SCAN's, with the third order multiplied by 1.06, the ratio of the two methods' cubic forces in one shaken supercell.", "The conductivity is the lattice's alone, with three-phonon, four-phonon and natural isotope scattering, and is a mean over directions unless one is named. Relaxation times were summed over a mesh of 10,625 wavevectors, except in the three lowest branches, which our own script summed over 6,000 distinct ones that crowd towards Γ. There the three- and four-phonon rates are interpolated, with the three-phonon ones near Γ calculated on meshes two and four times as fine. For longer waves than were calculated, both are taken to fall as the square of the frequency. What the full solution of the Boltzmann equation adds to the relaxation times' result was taken from a mesh of 2,025 wavevectors, and the tunnelling between branches was added."], "known_error": "This method missed our pass mark against measurements at 300 K. For 11 impurities that give few free carriers, r²SCAN's added thermal resistivity is typically off by a factor of 1.6, either way, where the mark was 1.5. The worst three are off by 2.5 to 3, and the conductivity itself typically by 22%. Of 21 pairs of their samples that differ clearly, 15 are in the right order. A twelfth impurity gave no result. No oxide or interstitial is in that check. It's much worse for dopants that give free carriers. For five in Si, 3C-SiC and GaN, the measured added resistivity is typically four times r²SCAN's, and can be far more, probably because the carriers' own scattering is left out. So these values aren't those of a crystal with that many free carriers. The change in the force constants is cut off beyond the nearest atoms, in every method alike. Against r²SCAN's own forces for a frozen sound wave, on ten dopants, that put the bonds' part of the scattering off by about 10% in the middle of the acoustic band, and by a typical factor of 1.5 (2.7 at worst) at the lowest frequencies tested, either way. Against published calculations of 12 defects, r²SCAN's added resistivity is within 40% for nine. For three shallow dopants it's about two to four times smaller than theirs, which we haven't explained."}, "results": {"r²SCAN": {"mean_conductivity_at_300_K_without_free_carriers_W_per_m_K": {"pure": 348, "1e17 per cm³": 348, "1e18 per cm³": 345, "1e19 per cm³": 323, "1e20 per cm³": 227, "1e21 per cm³": 118}, "defects_per_cm3_that_lower_it_by": {"a tenth": 1.5e+19, "half": 2.7e+20}, "with_1e20_defects_per_cm3": {"fall_at_300_K_percent": 35, "added_thermal_resistivity_at_300_K_m_K_per_kW": 1.5, "conductivity_at_300_K_with_part_of_the_scattering_W_per_m_K": {"the change of the bonds alone, as if the guest had no mass": 240}, "other_conductivities_W_per_m_K": {"across c, at 300 K": {"pure": 346, "with_defects": 230}, "along c, at 300 K": {"pure": 353, "with_defects": 223}, "at 200 K": {"pure": 692, "with_defects": 409}, "at 400 K": {"pure": 228, "with_defects": 164}, "at 600 K": {"pure": 131, "with_defects": 106}, "with boundaries that limit free paths to 20 nm, at 300 K": {"pure": 55.0, "with_defects": 46.6}, "with boundaries that limit free paths to 100 nm, at 300 K": {"pure": 155, "with_defects": 109}, "with boundaries that limit free paths to 1000 nm, at 300 K": {"pure": 291, "with_defects": 186}}, "below_which_half_of_the_heat_is_carried_by_relaxation_times_at_300_K": {"frequency_THz": {"pure": 11}, "free_path_nm": {"pure": 87}}, "mean_scattering_rates_of_phonons_at_300_K_per_ns": {"3 THz": {"by_the_defects": 0.11, "by_their_bonds_alone": 0.078, "in_the_pure_crystal": 11}, "4 THz": {"by_the_defects": 0.38, "by_their_bonds_alone": 0.27, "in_the_pure_crystal": 22}, "6 THz": {"by_the_defects": 2.1, "by_their_bonds_alone": 1.5, "in_the_pure_crystal": 56}, "8 THz": {"by_the_defects": 7.6, "by_their_bonds_alone": 5.1, "in_the_pure_crystal": 85}, "12 THz": {"by_the_defects": 74, "by_their_bonds_alone": 54, "in_the_pure_crystal": 73}, "16 THz": {"by_the_defects": 100, "by_their_bonds_alone": 88, "in_the_pure_crystal": 89}}}, "lowest_resonance": {"frequency_THz": 13}, "the_guest's_neighbours": [{"to": "3 O", "distance_Å": 1.78, "stretching_constant_eV_per_Å2": 4.9}, {"to": "3 Be", "distance_Å": 1.91, "stretching_constant_eV_per_Å2": 6.4}, {"to": "3 O", "distance_Å": 2.01, "stretching_constant_eV_per_Å2": -0.1}, {"to": "3 Be", "distance_Å": 2.18, "stretching_constant_eV_per_Å2": 3.3}], "principal_stiffnesses_against_moving_that_atom_alone_eV_per_Å2": {"Li": [9.9, 14.6, 14.6]}}, "HSE06": {"mean_conductivity_at_300_K_without_free_carriers_W_per_m_K": {"pure": 377, "1e17 per cm³": 377, "1e18 per cm³": 374, "1e19 per cm³": 351, "1e20 per cm³": 249, "1e21 per cm³": 130}, "defects_per_cm3_that_lower_it_by": {"a tenth": 1.5e+19, "half": 2.9e+20}, "with_1e20_defects_per_cm3": {"fall_at_300_K_percent": 34, "added_thermal_resistivity_at_300_K_m_K_per_kW": 1.4, "conductivity_at_300_K_with_part_of_the_scattering_W_per_m_K": {"the change of the bonds alone, as if the guest had no mass": 265}, "other_conductivities_W_per_m_K": {"across c, at 300 K": {"pure": 374, "with_defects": 252}, "along c, at 300 K": {"pure": 385, "with_defects": 245}, "at 200 K": {"pure": 749, "with_defects": 453}, "at 400 K": {"pure": 249, "with_defects": 180}, "at 600 K": {"pure": 146, "with_defects": 118}, "with boundaries that limit free paths to 20 nm, at 300 K": {"pure": 56.8, "with_defects": 48.4}, "with boundaries that limit free paths to 100 nm, at 300 K": {"pure": 162, "with_defects": 116}, "with boundaries that limit free paths to 1000 nm, at 300 K": {"pure": 312, "with_defects": 202}}, "below_which_half_of_the_heat_is_carried_by_relaxation_times_at_300_K": {"frequency_THz": {"pure": 11}, "free_path_nm": {"pure": 92}}, "mean_scattering_rates_of_phonons_at_300_K_per_ns": {"3 THz": {"by_the_defects": 0.1, "by_their_bonds_alone": 0.073, "in_the_pure_crystal": 12}, "4 THz": {"by_the_defects": 0.36, "by_their_bonds_alone": 0.25, "in_the_pure_crystal": 22}, "6 THz": {"by_the_defects": 2.0, "by_their_bonds_alone": 1.4, "in_the_pure_crystal": 51}, "8 THz": {"by_the_defects": 7.0, "by_their_bonds_alone": 4.6, "in_the_pure_crystal": 75}, "12 THz": {"by_the_defects": 64, "by_their_bonds_alone": 47, "in_the_pure_crystal": 73}, "16 THz": {"by_the_defects": 96, "by_their_bonds_alone": 90, "in_the_pure_crystal": 85}}}, "lowest_resonance": {"frequency_THz": 14}, "the_guest's_neighbours": [{"to": "3 O", "distance_Å": 1.77, "stretching_constant_eV_per_Å2": 5.1}, {"to": "3 Be", "distance_Å": 1.9, "stretching_constant_eV_per_Å2": 6.5}, {"to": "3 O", "distance_Å": 2.02, "stretching_constant_eV_per_Å2": -0.1}, {"to": "3 Be", "distance_Å": 2.17, "stretching_constant_eV_per_Å2": 3.4}], "principal_stiffnesses_against_moving_that_atom_alone_eV_per_Å2": {"Li": [9.9, 14.7, 14.7]}}, "PBEsol": {"mean_conductivity_at_300_K_without_free_carriers_W_per_m_K": {"pure": 366, "1e17 per cm³": 366, "1e18 per cm³": 364, "1e19 per cm³": 343, "1e20 per cm³": 247, "1e21 per cm³": 128}, "defects_per_cm3_that_lower_it_by": {"a tenth": 1.7e+19, "half": 3.1e+20}, "with_1e20_defects_per_cm3": {"fall_at_300_K_percent": 33, "added_thermal_resistivity_at_300_K_m_K_per_kW": 1.3, "conductivity_at_300_K_with_part_of_the_scattering_W_per_m_K": {"the change of the bonds alone, as if the guest had no mass": 262}, "other_conductivities_W_per_m_K": {"across c, at 300 K": {"pure": 362, "with_defects": 249}, "along c, at 300 K": {"pure": 376, "with_defects": 245}, "at 200 K": {"pure": 738, "with_defects": 452}, "at 400 K": {"pure": 241, "with_defects": 177}, "at 600 K": {"pure": 140, "with_defects": 115}, "with boundaries that limit free paths to 20 nm, at 300 K": {"pure": 55.7, "with_defects": 47.4}, "with boundaries that limit free paths to 100 nm, at 300 K": {"pure": 158, "with_defects": 113}, "with boundaries that limit free paths to 1000 nm, at 300 K": {"pure": 301, "with_defects": 197}}, "below_which_half_of_the_heat_is_carried_by_relaxation_times_at_300_K": {"frequency_THz": {"pure": 10}, "free_path_nm": {"pure": 91}}, "mean_scattering_rates_of_phonons_at_300_K_per_ns": {"3 THz": {"by_the_defects": 0.13, "by_their_bonds_alone": 0.092, "in_the_pure_crystal": 12}, "4 THz": {"by_the_defects": 0.44, "by_their_bonds_alone": 0.32, "in_the_pure_crystal": 22}, "6 THz": {"by_the_defects": 2.4, "by_their_bonds_alone": 1.7, "in_the_pure_crystal": 49}, "8 THz": {"by_the_defects": 8.4, "by_their_bonds_alone": 5.8, "in_the_pure_crystal": 70}, "12 THz": {"by_the_defects": 69, "by_their_bonds_alone": 51, "in_the_pure_crystal": 74}, "16 THz": {"by_the_defects": 96, "by_their_bonds_alone": 87, "in_the_pure_crystal": 94}}}, "lowest_resonance": {"frequency_THz": 14}, "the_guest's_neighbours": [{"to": "3 O", "distance_Å": 1.78, "stretching_constant_eV_per_Å2": 5.0}, {"to": "3 Be", "distance_Å": 1.91, "stretching_constant_eV_per_Å2": 6.4}, {"to": "3 O", "distance_Å": 2.02, "stretching_constant_eV_per_Å2": -0.1}, {"to": "3 Be", "distance_Å": 2.17, "stretching_constant_eV_per_Å2": 3.3}], "principal_stiffnesses_against_moving_that_atom_alone_eV_per_Å2": {"Li": [9.6, 14.2, 14.2]}}}, "agreement": "At 300 K, 1e20 of these defects per cm³ lower the mean conductivity by 35% in r²SCAN, 34% in HSE06 and 33% in PBEsol. So the methods agree closely on the added resistivity, whose largest value is 1.16 times the smallest. The lowest resonance is at 13 THz in r²SCAN, 14 THz in HSE06 and 14 THz in PBEsol.", "structure": {"host": {"cell_in_Å": {"r²SCAN": {"a": 2.693, "c": 4.374}, "HSE06": {"a": 2.684, "c": 4.36}, "PBEsol": {"a": 2.694, "c": 4.376}}, "sites_in_r²SCAN": [["Be", "2b", 0.3333, 0.6667, 0.0001], ["O", "2b", 0.3333, 0.6667, 0.3779]], "starting_structure": "a measured one from the Crystallography Open Database"}, "the_guest's_place_in_r²SCAN_as_fractions_of_the_cell": [0.0, 0.0, 0.18], "nearby_atoms_in_r²SCAN_in_Å_from_the_guest_with_x_along_a_and_y_in_the_plane_of_a_and_b": [["Li", 0.0, 0.0, 0.0], ["O", -1.35, -0.78, 0.86], ["O", 1.35, -0.78, 0.86], ["O", 0.0, 1.56, 0.86], ["Be", -1.47, -0.85, -0.88], ["Be", 1.47, -0.85, -0.88], ["Be", 0.0, 1.7, -0.88], ["O", 0.0, -1.54, -1.3], ["O", -1.33, 0.77, -1.3], ["O", 1.33, 0.77, -1.3], ["Be", 0.0, -1.62, 1.46], ["Be", -1.41, 0.81, 1.46], ["Be", 1.41, 0.81, 1.46]]}, "notes": {"on all the methods": ["These values are for this defect alone, spread at random, with no clusters or precipitates. The higher concentrations may be far more than the crystal can dissolve.", "A charged defect comes with free carriers or with other defects that balance its charge, and their own scattering is left out, as is any heat that carriers conduct. For a shallow dopant, the free carriers can scatter more than the dopant does.", "The charge's pull on the ions is included only within the supercell. In 16 tests in r²SCAN, carrying it on to 11 Å by Coulomb's law typically raised the added resistivity by about 10% (from −4 to +21%), so it's probably a little low here, unless other charges screen that pull. The rates at the lowest frequencies typically rose by half, and at most nearly threefold, while some others fell. In 56 more tests it moved the lowest resonance by over 10% in about a tenth, and at most by a factor of two.", "Spin–orbit coupling is left out.", "In r²SCAN, the added resistivity at 1e20 per cm³ changes by 0.9% without the finest mesh of wavevectors, by relaxation times.", "The pure crystal's own force constants and scattering rates were calculated once beforehand, in 112 core-hours, which the runs below leave out.", "VASP prints its BRMIX warning once in a charged cell's first, rough run, since that starts from neutral atoms' density. That one is harmless."]}, "run_times": ["r²SCAN relaxation in VASP (73 atoms): 377 s on 32 vCPUs (AMD EPYC).", "r²SCAN relaxation in VASP, 2 runs (73 to 193 atoms): 42 to 830 s each on 16 vCPUs (AMD EPYC).", "r²SCAN force constants in VASP, 4 runs (73 to 193 atoms): 835 to 1,541 s each on 16 vCPUs (AMD EPYC, Intel Xeon).", "the change in the force constants, and the supercell's stability, 4 runs: 2 s each on 4 vCPUs (AMD EPYC, Intel Xeon).", "the T-matrix, and the Boltzmann equation in phono3py, 3 runs: 275 to 301 s each on 16 vCPUs (AMD EPYC, Intel Xeon).", "the scattering's phase shifts, for any resonances, 3 runs: 54 to 88 s each on 16 vCPUs (AMD EPYC).", "HSE06 relaxation in VASP (73 atoms): 158 s on 16 vCPUs (AMD EPYC).", "HSE06 force constants in VASP (73 atoms): 1,389 s on 16 vCPUs (Intel Xeon).", "PBEsol relaxation in VASP (73 atoms): 39 s on 16 vCPUs (Intel Xeon).", "PBEsol force constants in VASP (73 atoms): 390 s on 16 vCPUs (Intel Xeon)."]}